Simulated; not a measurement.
{"title": "Oxidant's insertion, on α-cristobalite SiO₂(101) with 4.9 single silanols per nm²: first SiHMe(OEt)₂ binds at O–H and loses OEt as EtOH; and in this step O₃ enters the grafted atom's bond to H", "sort": "oxidant's insertion", "process": "Steps of this sort occur in a co-reactant's half-cycle of atomic layer deposition. These molecules and this surface are one of many combinations that were calculated for comparison, and need not be a working process.", "equation": "O–SiHMe(OEt)* + O₃ → O–SiMe(OEt)(OOOH)*", "notation": "A star marks what is bound to the surface. The atoms before a grafted atom count the surface's hydrogens that its ligands have taken, and it may be bonded to more. Me is methyl and OEt is ethoxo.", "surface": "α-cristobalite SiO₂(101) with 4.9 single silanols per nm², carrying the product of O–H* + SiHMe(OEt)₂ → O–SiHMe(OEt)* + EtOH. Its Si atom is bonded to one O of the face's own", "molecules": ["SiHMe(OEt)₂, diethoxy(methyl)silane (DEMS)", "O₃, ozone"], "series": [{"series": "on α-cristobalite SiO₂(101) with 4.9 single silanols per nm²: first SiHMe(OEt)₂ binds at O–H and loses OEt as EtOH; and in this step O₃ enters the grafted atom's bond to L", "what_changes": "which ligand L reacts", "here": "H"}], "method": {"slab": "The slab was cut from the bulk crystal, with two sheets of tetrahedra. Its lowest layers are held at the bulk's places, and their cut bonds are capped with H. Its top was annealed with the learned potential PET-MAD-S 1.6, and r²SCAN+rVV10 then chose among several forms. The cell has r²SCAN+rVV10's own lattice constants. For this record DFT relaxed all but the 40 held atoms of the slab's 125 (Si₃₃C₃H₂₄O₆₅), in a periodic cell of 12.86 by 12.86 Å at 99° (1.63 nm²) that is 25 Å high.", "dft": "Plane-wave PAW DFT in our DFT code, with a cutoff of 540 eV (around which the plane waves fade out), the Γ point alone, Gaussian smearing of 0.01 eV and a dipole correction. Each gas is one molecule in a box, at the same cutoff. Structures were converged on r²SCAN+rVV10's own forces, to 0.03 eV/Å unless a doubt says otherwise, by our optimiser, in which a learned potential only chooses the next point. Each energy is then a single point with a search for lower electronic states, magnetic ones included. The values in HSE06-D3(BJ), rev-vdW-DF2, RPBE and ωB97M-V are such single points on r²SCAN+rVV10's structures, and not those methods' own minima or saddles. RPBE has no dispersion term, so can put a state that dispersion binds, as it does a large adsorbed molecule, far too high.", "search": "Paths were searched with the potential PET-MAD (PET-MAD-S 1.6, learned from r²SCAN without spin), with D3(BJ) added. From 1 choice of reacting atoms it relaxed 254 poses with the bonds half made, tried to climb from 49 of them to saddles, and drove the bonds from 20 other starts, and found 16 paths, repeats included. A second learned potential made 146 further searches for saddles and relaxed 200 poses of the adsorbed gas. 8 of the lowest paths were then tried in DFT. The record gives one that runs downhill from the gas if there is one, and otherwise the lowest, preferring those without side reactions. Each saddle has a negative curvature in DFT, and was followed down on both sides. A lower path, or another reaction altogether, may exist. Any barrier between the gas and the path's start wasn't searched for in DFT.", "clusters": "A value “on a cluster” is the slab's in ωB97M-V, plus the named method's less ωB97M-V's on CH6O5Si, which is cut from each structure around the reacting atoms, with H on its 2 cut bonds. A gas is its own cluster. Those runs are our DFT code's, all-electron and scalar-relativistic, with the functionals in x2c-TZVPPall with added diffuse functions, and with no counterpoise correction. CCSD(T) is on restricted Hartree–Fock orbitals, with a frozen core and frozen natural orbitals, in x2c-TZVPPall, and MP2 adds the step to x2c-QZVPPall with diffuse functions, without extrapolating. Whatever the cluster leaves out, such as most of a molecule's binding by dispersion, stays the hybrid's.", "zero_point_terms": "They are harmonic, from the vibrations of 11 atoms at and around the reacting bonds, with all the others held. Each is for r²SCAN+rVV10's own states, and needn't suit a method whose value is between others."}, "known_errors": ["This sort of step hasn't been checked against measurements. Where 17 of our saddles' energies from the gas were set against experiments, mostly for small molecules on silicon and metals, r²SCAN+rVV10 was off by 0.38 eV on average (70% of their mean size), and too low in 16. On the same structures the error was 0.30 eV (55%) in rev-vdW-DF2, 0.28 eV (51%) in RPBE.", "In 97 random steps of this kind, searched with one potential, a second search with twice the tries found a path more than 0.1 eV lower, or one with no barrier, in 16, where barriers averaged 0.9 eV. Three slower ones hadn't ended, and neither search can find a mechanism that wasn't among its routes.", "On our structures, mostly of non-metals, VASP's single points repeated 133 of r²SCAN+rVV10's barriers to 0.008 eV on average (1% of their mean size), and 159 reaction energies to 0.012 eV (1%). A finer k-mesh moved such values by under 0.01 eV on average (under 1%), and by 0.17 eV at most.", "Energies are electronic ones, extrapolated to no smearing, with no zero-point, thermal or entropy terms and no spin–orbit coupling. They hold for this slab and coverage, and the slab's size wasn't varied for this case."], "doubts": ["Ozone is partly a diradical, which one determinant describes poorly, so its barriers are less sure than the others'."], "reacting_bonds": {"site_and_mechanism": "with an end oxygen going to each atom", "bonds_to_form": ["Si112–O126", "H113–O128"], "bonds_to_break": ["Si112–H113"]}, "outcome": "One saddle was found on the path.", "values": [{"quantity": "barrier", "definition": "The energy of the saddle less that of the adsorbed complex. The path itself starts 0.26 eV above the latter, and no barrier between those two was calculated.", "eV": {"r²SCAN+rVV10": 0.28, "CCSD(T) on a cluster": null, "HSE06-D3(BJ)": 0.37, "rev-vdW-DF2": 0.2, "RPBE": 0.02, "ωB97M-V": 0.69}, "agreement": "The slab's 4 methods with dispersion span 0.49 eV, or 175% of r²SCAN+rVV10's value.", "zero_point_term_to_add_eV": {"r²SCAN+rVV10": -0.06}}, {"quantity": "saddle's energy from the gas", "definition": "The energy of the saddle less that of the reactants apart. It's negative where the saddle lies below the gas's level.", "eV": {"r²SCAN+rVV10": -0.05, "CCSD(T) on a cluster": null, "HSE06-D3(BJ)": 0.17, "rev-vdW-DF2": -0.05, "RPBE": 0.24, "ωB97M-V": 0.41}, "agreement": "The slab's 4 methods with dispersion disagree on the sign, and span 0.46 eV. RPBE, without dispersion, has the opposite sign to r²SCAN+rVV10.", "zero_point_term_to_add_eV": {"r²SCAN+rVV10": -0.03}}, {"quantity": "reverse barrier", "definition": "The energy of the saddle less that of the path's end.", "eV": {"r²SCAN+rVV10": 3.83, "CCSD(T) on a cluster": null, "HSE06-D3(BJ)": 4.01, "rev-vdW-DF2": 3.42, "RPBE": 3.08, "ωB97M-V": 4.52}, "agreement": "The slab's 4 methods with dispersion span 1.10 eV, or 29% of r²SCAN+rVV10's value.", "zero_point_term_to_add_eV": {"r²SCAN+rVV10": -0.22}}, {"quantity": "largest rise", "definition": "Each method's own largest rise from one state to a later one, between the reactants and the products, among the states that it calculated. In r²SCAN+rVV10 it's from the adsorbed complex to the saddle.", "eV": {"r²SCAN+rVV10": 0.28, "CCSD(T) on a cluster": null, "HSE06-D3(BJ)": 0.37, "rev-vdW-DF2": 0.2, "RPBE": 0.24, "ωB97M-V": 0.69}, "agreement": "The slab's 4 methods with dispersion span 0.49 eV, or 175% of r²SCAN+rVV10's value.", "zero_point_term_to_add_eV": {"r²SCAN+rVV10": -0.06}}, {"quantity": "adsorption energy", "definition": "The energy of the adsorbed complex less that of the reactants apart. It's negative where the gas binds, before it reacts. Only places near the reacting sites were searched.", "eV": {"r²SCAN+rVV10": -0.33, "CCSD(T) on a cluster": null, "HSE06-D3(BJ)": -0.2, "rev-vdW-DF2": -0.24, "RPBE": 0.22, "ωB97M-V": -0.28}, "agreement": "The slab's 4 methods with dispersion agree on the sign, and span 0.13 eV, or 39% of r²SCAN+rVV10's value. RPBE, without dispersion, has the opposite sign to r²SCAN+rVV10.", "zero_point_term_to_add_eV": {"r²SCAN+rVV10": 0.03}}, {"quantity": "reaction energy", "definition": "The energy of the path's end less that of the reactants apart. It's negative where the step releases energy. The product is the minimum in which this path ends, and may not be the lowest.", "eV": {"r²SCAN+rVV10": -3.88, "CCSD(T) on a cluster": null, "HSE06-D3(BJ)": -3.85, "rev-vdW-DF2": -3.47, "RPBE": -2.84, "ωB97M-V": -4.11}, "agreement": "The slab's 4 methods with dispersion agree on the sign, and span 0.64 eV, or 16% of r²SCAN+rVV10's value. RPBE, without dispersion, has the same sign as r²SCAN+rVV10.", "zero_point_term_to_add_eV": {"r²SCAN+rVV10": 0.19}}, {"quantity": "reaction energy to the lowest product found", "definition": "The same equation's energy, to the lowest product of a separate search over sites and conformers, which a learned potential proposed and DFT relaxed. No path to that product was calculated. This case's series take this value. Its route or site, before it relaxed: with an end oxygen going to each atom. In it Si112 is bonded to O98, O120, O126 and C114; H113 is bonded to O128; O126 is bonded to O127 and Si112; O128 is bonded to H113 and O127.", "eV": {"r²SCAN+rVV10": -4.03, "HSE06-D3(BJ)": -3.98, "rev-vdW-DF2": -3.6, "RPBE": -2.95, "ωB97M-V": -4.23}, "agreement": "The slab's 4 methods with dispersion agree on the sign, and span 0.63 eV, or 16% of r²SCAN+rVV10's value. RPBE, without dispersion, has the same sign as r²SCAN+rVV10."}], "rate_constants": {"about": "log₁₀ of rates in s⁻¹ over one saddle at one site, by harmonic transition-state theory. Each takes its method's energies, and r²SCAN+rVV10's quantum vibrations of the atoms that the zero-point terms cover, with those under 50 cm⁻¹ raised to that. The spread is that of the methods with dispersion. It isn't the whole error, since tunnelling, other paths, anharmonic motion and the other atoms' entropy are left out. None is given where a barrier is too low for the theory, or from a molecule that the method binds by under 3kT. They haven't been checked against measurements, and aren't rates of growth or etching.", "tables": [{"of": "From the gas over the saddle. It's for a free site and an ideal gas at 1 Torr, and holds while adsorbed molecules mostly desorb again. None is given where they would mostly fill the site.", "rates": [{"celsius": 100, "log10_per_second": {"r²SCAN+rVV10": 2.3, "HSE06-D3(BJ)": -0.6, "rev-vdW-DF2": 2.3, "RPBE": -1.5, "ωB97M-V": -3.9}, "spread_in_decades": 6.2}, {"celsius": 200, "log10_per_second": {"r²SCAN+rVV10": 2.2, "HSE06-D3(BJ)": -0.1, "rev-vdW-DF2": 2.2, "RPBE": -0.8, "ωB97M-V": -2.7}, "spread_in_decades": 4.9}, {"celsius": 300, "log10_per_second": {"r²SCAN+rVV10": 2.2, "HSE06-D3(BJ)": 0.3, "rev-vdW-DF2": 2.2, "RPBE": -0.3, "ωB97M-V": -1.9}, "spread_in_decades": 4.1}, {"celsius": 400, "log10_per_second": {"r²SCAN+rVV10": 2.2, "HSE06-D3(BJ)": 0.6, "rev-vdW-DF2": 2.2, "RPBE": 0.0, "ωB97M-V": -1.3}, "spread_in_decades": 3.5}]}, {"of": "From the adsorbed complex over the saddle. The molecule can desorb instead, so this doesn't rank gases by how readily they react.", "rates": [{"celsius": 100, "log10_per_second": {"r²SCAN+rVV10": 8.8, "HSE06-D3(BJ)": 7.6, "rev-vdW-DF2": 9.9, "RPBE": null, "ωB97M-V": 3.2}, "spread_in_decades": 6.7}, {"celsius": 200, "log10_per_second": {"r²SCAN+rVV10": 9.4, "HSE06-D3(BJ)": 8.5, "rev-vdW-DF2": 10.3, "RPBE": null, "ωB97M-V": 5.0}, "spread_in_decades": 5.3}, {"celsius": 300, "log10_per_second": {"r²SCAN+rVV10": 9.8, "HSE06-D3(BJ)": 9.0, "rev-vdW-DF2": 10.5, "RPBE": null, "ωB97M-V": 6.2}, "spread_in_decades": 4.3}, {"celsius": 400, "log10_per_second": {"r²SCAN+rVV10": 10.1, "HSE06-D3(BJ)": null, "rev-vdW-DF2": 10.7, "RPBE": null, "ωB97M-V": 7.0}}]}, {"of": "Backwards from the path's end over the saddle.", "rates": [{"celsius": 100, "log10_per_second": {"r²SCAN+rVV10": -35.2, "HSE06-D3(BJ)": -37.6, "rev-vdW-DF2": -29.6, "RPBE": -25.0, "ωB97M-V": -44.4}, "spread_in_decades": 14.8}, {"celsius": 200, "log10_per_second": {"r²SCAN+rVV10": -24.7, "HSE06-D3(BJ)": -26.6, "rev-vdW-DF2": -20.4, "RPBE": -16.7, "ωB97M-V": -32.0}, "spread_in_decades": 11.6}, {"celsius": 300, "log10_per_second": {"r²SCAN+rVV10": -17.9, "HSE06-D3(BJ)": -19.5, "rev-vdW-DF2": -14.3, "RPBE": -11.3, "ωB97M-V": -23.9}, "spread_in_decades": 9.6}, {"celsius": 400, "log10_per_second": {"r²SCAN+rVV10": -13.1, "HSE06-D3(BJ)": -14.5, "rev-vdW-DF2": -10.0, "RPBE": -7.5, "ωB97M-V": -18.2}, "spread_in_decades": 8.2}]}]}, "notes": ["CCSD(T) on a cluster gave no energy for the arriving gas, the saddle and the adsorbed complex. A closed shell or a doublet on the cluster can't stand for the slab's spin."], "states": {"about": "All of these are r²SCAN+rVV10's, unless a key names another method. An atom's number is its place in the cell, and a bonded neighbour is any atom within about 1.3 times the sum of the covalent radii, which at a saddle can be a mere contact. Energies count from the surface before the step, with any arriving gas far away. An imaginary wavenumber is from DFT's curvature along a direction that the optimiser's model gave, so its size is a lower limit. Stiff vibrations are the harmonic ones above 1300 cm⁻¹, of the atoms around the reacting bonds alone. Atoms' moments are Hirshfeld's. A slab's gap and edges are those of the whole thin slab at its k-points, surface states and underside included, so they aren't the material's own. Where a molecule has no bound empty level, its LUMO is a state of its box. The dipole is the whole cell's, and is positive where its positive end is on top.", "in_order": [{"state": "the surface before the step", "is": "a minimum", "lengths_Å": {"Si112–H113": 1.48}, "stiff_vibrations_per_cm": [1444, 1450, 2225, 3024, 3103, 3109], "bonded_neighbours_Å": {"Si112": "H113 1.48, O98 1.62, O120 1.65, C114 1.84", "H113": "Si112 1.48"}, "bader_charges_e": {"Si112": 3.12, "H113": -0.71}, "gap_eV": {"r²SCAN+rVV10": 6.05, "HSE06-D3(BJ)": 7.0}, "band_edges_from_the_vacuum_eV": {"r²SCAN+rVV10": {"highest_filled": -7.18, "lowest_empty": -1.13}, "HSE06-D3(BJ)": {"highest_filled": -7.95, "lowest_empty": -0.95}}, "dipole_e_Å": 0.31}, {"state": "the arriving gas", "is": "a molecule of O₃", "bonded_neighbours_Å": {"O126": "O127 1.27", "O128": "O127 1.27"}, "bader_charges_e": {"O126": -0.1, "O128": -0.1}, "moments_muB": {"molecule": 0.0, "O126": 0.34, "O128": -0.34}, "homo_lumo_gap_eV": {"r²SCAN+rVV10": 2.37, "HSE06-D3(BJ)": 4.42}}, {"state": "the adsorbed complex", "is": "a minimum off the path, the lowest that was found with the gas whole, which may lie at another site", "energy_eV": -0.33, "lengths_Å": {"O126–Si112": 3.19, "O128–Si64": 3.36}, "stiff_vibrations_per_cm": [1440, 1445, 2198, 3025, 3107, 3112], "bonded_neighbours_Å": {"Si64": "O69 1.61, O68 1.61, O48 1.62, O88 1.62", "Si112": "H113 1.48, O98 1.63, O120 1.65, C114 1.84", "O126": "O127 1.27", "O128": "O127 1.26"}, "bader_charges_e": {"Si64": 3.37, "Si112": 3.12, "O126": -0.14, "O128": -0.1, "sum over the atoms from the gas": -0.03}, "moments_muB": {"cell": 0.0, "O128": -0.27, "O126": 0.26}, "gap_eV": {"r²SCAN+rVV10": 1.63, "HSE06-D3(BJ)": 3.4}, "dipole_e_Å": 0.29}, {"state": "the path's start", "is": "a minimum", "energy_eV": -0.07, "lengths_Å": {"Si112–O126": 4.25, "H113–O128": 1.97, "Si112–H113": 1.51}}, {"state": "the saddle", "is": "a saddle", "energy_eV": -0.05, "lengths_Å": {"Si112–O126": 3.92, "H113–O128": 1.5, "Si112–H113": 1.6}, "angles_deg": {"H113–Si112–O126": 32, "Si112–H113–O128": 170}, "imaginary_wavenumber_per_cm": 170, "stiff_vibrations_per_cm": [1333, 1427, 1439, 3029, 3118, 3143], "bonded_neighbours_Å": {"Si112": "H113 1.60, O120 1.62, O98 1.62, C114 1.84", "H113": "Si112 1.60", "O126": "O127 1.29", "O128": "O127 1.33"}, "bader_charges_e": {"Si112": 3.05, "H113": -0.38, "O126": -0.23, "O128": -0.27, "sum over the atoms from the gas": -0.37}, "moments_muB": {"cell": 0.0, "O126": 0.37, "O128": -0.23, "O127": 0.19, "Si112": -0.12}, "gap_eV": {"r²SCAN+rVV10": 1.65, "HSE06-D3(BJ)": 2.74}, "dipole_e_Å": 0.05}, {"state": "the path's end", "is": "a minimum", "energy_eV": -3.88, "lengths_Å": {"Si112–O126": 1.69, "H113–O128": 0.98, "Si112–H113": 2.82}, "stiff_vibrations_per_cm": [1441, 1445, 1506, 3031, 3106, 3123, 3482], "bonded_neighbours_Å": {"Si112": "O98 1.62, O120 1.63, O126 1.69, C114 1.83", "H113": "O128 0.98", "O126": "O127 1.48, Si112 1.69", "O128": "H113 0.98, O127 1.40"}, "bader_charges_e": {"Si112": 3.22, "H113": 0.6, "O126": -0.86, "O128": -0.52, "sum over the atoms from the gas": -1.46}, "gap_eV": {"r²SCAN+rVV10": 4.87, "HSE06-D3(BJ)": 6.67}, "dipole_e_Å": 0.1}]}, "structures": {"about": "Positions in Å of the reacting groups and the atoms that hold them, with the vacuum along +z. The slab is periodic in its plane, so two bonded atoms may be printed a cell apart. The minima and saddles are r²SCAN+rVV10's.", "the path's start": "O98 1.31 11.20 13.85; Si112 1.34 10.88 15.45; H113 2.06 12.07 16.05; C114 2.17 9.29 15.86; O120 -0.16 10.86 16.07; O126 4.79 13.19 16.41; O127 3.94 13.81 15.70; O128 2.76 13.91 16.20", "the saddle": "O98 1.27 11.19 13.84; Si112 1.35 10.99 15.45; H113 2.04 12.34 15.94; C114 2.33 9.53 15.98; O120 -0.11 10.97 16.14; O126 4.63 12.90 16.42; O127 3.85 13.65 15.72; O128 2.60 13.70 16.19", "the path's end": "O98 1.28 11.22 13.83; Si112 1.57 10.91 15.40; H113 1.18 13.11 17.13; C114 1.99 9.16 15.73; O120 0.36 11.58 16.27; O126 2.92 11.77 15.91; O127 2.58 13.21 15.92; O128 2.07 13.52 17.18"}, "run_times": ["search for the lowest product with the learned potential PET-MAD and D3(BJ), 2 runs (128 to 134 atoms): 460 to 747 s each on 16 vCPUs (AMD EPYC, Intel Xeon).", "first guesses at the step's saddles with the learned potential PET-MAD and D3(BJ), 2 runs (128 to 134 atoms): 356 to 591 s each on 16 vCPUs (AMD EPYC, Intel Xeon).", "relaxations with a learned potential, and not DFT, 3 runs (125 to 128 atoms): 39 to 73 s each on one shared H100.", "checks of the proposed structures with the learned potential PET-MAD and D3(BJ), 3 runs (128 to 134 atoms): 41 to 275 s each on 8 vCPUs (AMD EPYC).", "r²SCAN+rVV10 relaxation in our DFT code, with the learned potential PET-MAD choosing the steps, 15 runs (112 to 128 atoms): 32 to 835 s each on 16 vCPUs (AMD EPYC, Intel Xeon).", "r²SCAN+rVV10 single point in our DFT code, with a search for lower electronic states, 18 runs (112 to 128 atoms): 43 to 768 s each on 16 vCPUs (AMD EPYC, AMD EPYC 9755, Intel Xeon).", "r²SCAN+rVV10 relaxation of a molecule in our DFT code, with the learned potential PET-MAD choosing the steps, 3 runs (3 to 22 atoms): 18 to 55 s each on 8 vCPUs (AMD EPYC).", "r²SCAN+rVV10 single point of a molecule in our DFT code, with a search for lower electronic states, 3 runs (3 to 22 atoms): 31 to 55 s each on 8 vCPUs (AMD EPYC).", "search for the step's paths with the learned potential PET-MAD and D3(BJ) (128 atoms): 9,098 s on 16 vCPUs (AMD EPYC).", "searches for saddles and their ends with a learned potential, and not DFT, 3 runs (128 atoms): 38 to 85 s each on one shared H100.", "turning groups about their bonds, with no energies: 4 s on 4 vCPUs (Intel Xeon).", "r²SCAN+rVV10 search for saddles and their ends in our DFT code, with the learned potential PET-MAD choosing the steps (128 atoms): 6,753 s on 16 vCPUs (Intel Xeon).", "rev-vdW-DF2 single point in our DFT code, with a search for lower electronic states, 2 runs (125 to 128 atoms): 46 to 76 s each on 16 vCPUs (AMD EPYC, Intel Xeon).", "RPBE single point in our DFT code, with a search for lower electronic states, 2 runs (125 to 128 atoms): 38 to 42 s each on 16 vCPUs (AMD EPYC, Intel Xeon).", "HSE06-D3(BJ) single point in our DFT code, with a search for lower electronic states (128 atoms): 14 s on one H100.", "ωB97M-V single point in our DFT code, with a search for lower electronic states (128 atoms): 29 s on one H100.", "rev-vdW-DF2 single point of a molecule in our DFT code, with a search for lower electronic states (3 atoms): 19 s on 8 vCPUs (AMD EPYC).", "RPBE single point of a molecule in our DFT code, with a search for lower electronic states (3 atoms): 10 s on 8 vCPUs (AMD EPYC).", "HSE06-D3(BJ) single point of a molecule in our DFT code, with a search for lower electronic states (3 atoms): 12 s on 8 vCPUs (AMD EPYC).", "ωB97M-V single point of a molecule in our DFT code, with a search for lower electronic states (3 atoms): 31 s on 8 vCPUs (AMD EPYC).", "HSE06-D3(BJ) single point in our DFT code, with a search for lower electronic states (125 atoms): 275 s on 16 vCPUs (AMD EPYC).", "ωB97M-V single point in our DFT code, with a search for lower electronic states (125 atoms): 494 s on 16 vCPUs (AMD EPYC).", "rev-vdW-DF2 single points on 3 structures in our DFT code, with a search for lower electronic states (128 atoms): 421 s on 16 vCPUs (Intel Xeon).", "RPBE single points on 3 structures in our DFT code, with a search for lower electronic states (128 atoms): 252 s on 16 vCPUs (Intel Xeon 6975P-C).", "HSE06-D3(BJ) single points on 3 structures in our DFT code, with a search for lower electronic states (128 atoms): 44 s on one H100.", "ωB97M-V single points on 3 structures in our DFT code, with a search for lower electronic states (128 atoms): 98 s on one H100.", "r²SCAN+rVV10 force constants by finite differences in our DFT code, 4 runs (125 to 128 atoms): 543 to 2,944 s each on 16 vCPUs (AMD EPYC, Intel Xeon).", "r²SCAN+rVV10 force constants by finite differences in our DFT code (3 atoms): 103 s on 8 vCPUs (AMD EPYC).", "single points of a molecule or a capped cluster in HSE06-D3(BJ), ωB97M-V, r²SCAN+rVV10, in a triple-zeta basis, in our DFT code, 2 runs (10 to 13 atoms): 6 to 33 s each on 8 vCPUs (AMD EPYC, Intel Xeon).", "CCSD(T) of a molecule or a capped cluster in a triple-zeta basis, with MP2 in a quadruple-zeta one, in our DFT code (10 atoms): 20 s on 8 vCPUs (AMD EPYC).", "CCSD(T) of a molecule or a capped cluster in a triple-zeta basis, with MP2 in a quadruple-zeta one, in our DFT code (13 atoms): 54 s on 16 vCPUs (Intel Xeon)."]}